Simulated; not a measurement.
{"formula": "K2SnCl4", "space_group": "Cmmm", "property": "electric field gradients and quadrupole couplings", "method": {"name": "r²SCAN+rVV10", "program": "dft", "known_error": "In our tests on 74 crystals, 83 quadrupole couplings of various elements lay typically 10% from the measured ones, and within 25% four times in five, though small ones can be far off."}, "notes": ["The gradients are for atoms at rest. Vzz is the tensor's principal value of largest size. A coupling is the size of eQVzz/h, for the isotope's tabulated quadrupole moment Q (Stone, IAEA, INDC(NDS)-0833, 2021). A site's number counts its element's sites in the structure's order.", "Spin–orbit coupling is left out, which can move the gradients at and beside Sn. In our tests it moved some heavy elements' by next to nothing, and Bi's in Bi₂Se₃ by over half.", "The remaining notes are on the crystal's structure and ground state.", "The crystal lies 48 meV per atom above another structure of this formula, one built by analogy with a form of K₂SrCl₄, in space group Cc.", "The gap of a halide in r²SCAN+rVV10 is typically 25 to 35% too narrow, by our tests."], "structure": {"cell": {"a": 8.923, "b": 12.428, "c": 4.285}, "sites": [["K", "4e", 0.25, 0.25, 0], ["Sn", "2c", 0.5, 0, 0.5], ["Cl", "4g", 0.2855, 0, 0], ["Cl", "4j", 0, 0.2723, 0.5]], "relaxed_in": "r²SCAN+rVV10", "starting_structure": "a calculated one from the Alexandria database"}, "values": {"sites": {"K": {"Vzz_1e21_V_per_m2": -0.88, "asymmetry": 0.4, "isotope": "39K", "quadrupole_coupling_size_MHz": 1.28, "highest_NQR_line_MHz": 0.656}, "Sn": {"Vzz_1e21_V_per_m2": 3.07, "asymmetry": 0.56}, "Cl1": {"Vzz_1e21_V_per_m2": -3.98, "asymmetry": 0.64, "Vzz_axis": "along b (towards a neighbouring K)", "isotope": "35Cl", "quadrupole_coupling_size_MHz": 7.86, "highest_NQR_line_MHz": 4.19}, "Cl2": {"Vzz_1e21_V_per_m2": 4.09, "asymmetry": 0.24, "Vzz_axis": "along b (towards a neighbouring Sn)", "isotope": "35Cl", "quadrupole_coupling_size_MHz": 8.09, "highest_NQR_line_MHz": 4.08}}}, "ground_state": {"method": "r²SCAN+rVV10", "program": "dft", "energy_above_hull_meV_per_atom": 48, "magnetic_order": "none"}, "notes_on_the_results": {"notes": ["By Löwdin's projections, Cl1's p orbital along the axis of Vzz holds 1.93 electrons, and the two across it 1.82 each on average; Cl2's p orbital along the axis of Vzz holds 1.81 electrons, and the two across it 1.93 each on average. These counts move charge from anions to cations, so they compare only between sites with like neighbours, and to about 0.03 electron. In our tests an imbalance of under 0.2 electron followed the gradient poorly."]}, "run_times": {"this_property": ["r²SCAN+rVV10 single point with electric field gradients (7 atoms, 150 k-points): 22 s on 4 vCPUs (Intel Xeon).", "r²SCAN+rVV10 single point (7 atoms, 150 k-points): 25 s on 4 vCPUs (Intel Xeon).", "Together these used 3.1 vCPU-minutes."]}}